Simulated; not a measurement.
{"property": "core-level binding energies and their shifts (XPS)", "surface": "bare W(110)", "species": "TaCl5 (tantalum pentachloride), adsorbed whole. Its Ta is bonded to 3 W of the surface; 2 of its Cl are each bonded to 2 W of the surface; 2 of its Cl are each bonded to 1 W of the surface.", "structure_from": "r²SCAN+rVV10 in our DFT code relaxed it, after a search with a learned potential. It's the lowest structure found in which the adsorbate stays whole, but the search also met a lower product of a reaction. In that functional it lies at -4.36 eV from the clean slab and the free adsorbate.", "series": ["Core levels after adsorption of compounds of Ta on bare W(110), changing the ligands", "Core levels after adsorption of the compounds MCl5 on bare W(110), changing the central atom M", "Core levels after adsorption of TaCl5 on the close-packed faces of bare metals, changing the metal", "Core levels after adsorption of TaCl5 on the metals, nitrides and oxides that meet in selective deposition, changing the surface"], "slab": "The slab was cut from the bulk crystal, with 4 atomic layers. The lowest 2 are held at the bulk's places. Here its cell has 64 W, Ta and 5 Cl in all, on 1.13 nm², which makes 0.88 of the added species per nm².", "definition": "A binding energy is the energy that takes one electron out of that atom's core shell, with the other electrons relaxed and the nuclei held, as in the main line of an X-ray photoelectron spectrum (XPS). It counts from the Fermi level. For a shift from a gas, the clean face's work function is added. A shift is this line less the other, so that a positive one is a higher binding energy. Its initial-state part is the change in the depth of the shell's Kohn–Sham level without a hole, and its final-state part is the rest, which is negative where the hole is better screened. Satellites, multiplets and vibrations are left out.", "method": "Plane-wave PAW DFT in VASP 6.6.1, in r²SCAN, RPBE and PBEsol, all on that one structure, with a cutoff of 450 eV, real-space projectors, Gaussian smearing of 0.15 eV, a Γ-centred 3×3 mesh, and the Coulomb kernel cut off across the vacuum. The PAW files are W_sv_GW, Ta_pv and Cl_GW. Each energy is the difference of two self-consistent total energies, with and without the hole (ΔSCF). The hole is spherical and has no spin, and the rest of the core is frozen. The runs have no spin. The electron goes to the Fermi level. Our own classical correction, for a charge and its mirror image with the calculated dipole, takes out the repulsion of the hole's periodic images. Charges are Bader's, from critic2, and count the hole's own. They're only a rough guide to a shift, since a hole makes its atom's basin swell, and the border between two atoms of one element moves easily. So a species' gain of Bader electrons overstates what the hole draws from the slab, most of all where its atom is bonded to the surface. A bond here is a distance within about 0.4 Å of the sum of two covalent radii.", "scale": "The calculation gives only differences, so each functional is made to match one measured line of each element, which no shift depends on: Ta 4f7/2 at 21.6 eV from the Fermi level in tantalum (as given by the X-Ray Data Booklet); Cl 2p3/2 at 207.39 eV in HCl gas (as given by Beach, 1985); W 4f7/2 at 31.4 eV from the Fermi level in tungsten (as given by the X-Ray Data Booklet).", "known_errors": "Our lab check was on faces of metals, clean and with atoms or small molecules. r²SCAN missed 19 measured shifts of the substrate's own top atoms by 0.07 eV on average, or 20% of their mean size (RPBE by 0.06 eV and PBEsol by 0.06 eV), and by 0.1 at most, and had the right sign in 15 of the 15 of 0.2 eV or more. It missed 34 binding energies by 0.20 eV on average, or 0.05% (RPBE by 0.26 eV and PBEsol by 0.27 eV), and by 0.7 at most. In a change of those from one species or surface to another it missed by 0.29 eV, or 23% of the changes' mean size. That met our own marks. It had no case like this one, with such a species on this sort of substrate, so these values' errors may be larger. A transition metal's own line in a compound is less sure: r²SCAN missed 6 measured shifts of Ti, Cr, Fe and Co between gases by 0.45 eV on average, or 18% (HSE06 by 0.30 eV). The scale of Ta is set in a metallic crystal, and carries over to other materials less well. On such scales r²SCAN's binding energies of gases were off from measurements by -0.1 to +0.1 eV for Sn, -1.2 to -0.3 eV for Ti, -1.1 to -0.3 eV for Cr, +0.3 to +0.4 eV for Fe and +0.2 to +0.9 eV for Co (at most 0.3%), and no other element was tested. A distance between such a line and another element's has that error too, and shifts between like compounds should be surer. On the molecules by which we chose the PAW files, r²SCAN's shifts differed on average from those of all-electron PySCF, whose whole core relaxes, by 0.19 eV for Ta (6%; 3 molecules; 0.07 eV in the final-state part alone), 0.09 eV for Cl (3%; 7 molecules; 0.03 eV in the final-state part alone) and 0.07 eV for W (1%; 4 molecules; 0.03 eV in the final-state part alone). In tests on Al, Cu or Ru, a line moved by 0.02 eV on average and 0.07 at most with the holes twice as far apart, at the same coverage (6 holes, in PBEsol); by 0.01 eV on average and 0.02 at most with a finer k-mesh (6 holes, in PBEsol); by 0.04 eV on average and 0.14 at most with a cutoff of 600 eV and exact projectors (6 holes, in r²SCAN). At the top of a tall species the holes' distance moved one by 0.11 eV. No thicker slab of a metal was tested. No shift of a surface species from a free molecule was checked against measurements, and such a one also has the error of the face's vacuum level. The lines are for this coverage, and include the field of the species in the other cells. In three PBEsol tests outside metals, a quarter of the coverage moved a line by 0.14 to 0.37 eV, or 14 to 27% of the species' change to the vacuum level. A line also depends on its structure: bonds 0.02 Å shorter moved one molecule's Hf 4f by 0.22 eV.", "doubts_on_the_structure": ["It counts as whole, but has 2 Ta–Cl bonds stretched by over 18%, and so has gone part of the way to a reaction."], "substrate": {"about": "Its own lines are of a hole in a supercell of 64 atoms of the bulk crystal, at the slab's calculated lattice. The scales' crystals have lattices of their own, so even a pure metal's line can differ a little from the one that sets its scale.", "binding_energy_eV": {"W 4f7/2": {"r²SCAN": 31.39, "RPBE": 31.39, "PBEsol": 31.39}}, "clean_face's_work_function_eV": {"r²SCAN": 4.92, "RPBE": 4.68, "PBEsol": 4.92}, "work_function_with_the_species_in_r²SCAN_eV": 5.02}, "lines": [{"line": "Ta 4f7/2", "atom": "Ta1", "which_is": "Ta in TaCl5, bonded to 5 Cl, and to 3 W of the surface", "atoms_like_it_with_itself": 1, "bond_lengths_ang": {"Cl": [2.33, 2.37, 2.37, 2.81, 2.81], "surface W": [2.58, 3.2, 3.2]}, "height_over_the_clean_face's_outermost_heavy_atom_ang": 2.4, "binding_energy_eV": {"r²SCAN": 23.85, "RPBE": 23.66, "PBEsol": 23.62}, "shifts": [{"from": "free TaCl5's Ta bonded to 5 Cl", "eV": {"r²SCAN": -5.08, "RPBE": -4.96, "PBEsol": -4.71}, "initial-state_part_in_r²SCAN_eV": -1.83, "final-state_part_in_r²SCAN_eV": -3.25}], "in_r²SCAN": {"bader_charge_without_and_with_the_hole_e": [1.72, 1.2], "species'_gain_of_bader_electrons_with_the_hole": 1.29, "correction_for_the_hole's_images_already_included_eV": 0.0}}, {"line": "Cl 2p3/2", "atom": "Cl2", "which_is": "Cl in TaCl5, bonded to Ta, and to 2 W of the surface", "atoms_like_it_with_itself": 2, "bond_lengths_ang": {"Ta": [2.81], "surface W": [2.52, 2.57]}, "height_over_the_clean_face's_outermost_heavy_atom_ang": 2.2, "binding_energy_eV": {"r²SCAN": 199.12, "RPBE": 199.19, "PBEsol": 199.25}, "shifts": [{"from": "free TaCl5's Cl bonded to Ta (the mean of 5 such atoms, at 205.97 eV in r²SCAN, which lie from 205.54 to 206.26)", "eV": {"r²SCAN": -1.93, "RPBE": -1.98, "PBEsol": -1.8}, "initial-state_part_in_r²SCAN_eV": 0.61, "final-state_part_in_r²SCAN_eV": -2.54}], "in_r²SCAN": {"bader_charge_without_and_with_the_hole_e": [-0.64, -0.1], "species'_gain_of_bader_electrons_with_the_hole": 0.59, "correction_for_the_hole's_images_already_included_eV": -0.01}}, {"line": "Cl 2p3/2", "atom": "Cl3", "which_is": "Cl in TaCl5, bonded to Ta, and to W of the surface", "atoms_like_it_with_itself": 2, "bond_lengths_ang": {"Ta": [2.37], "surface W": [2.57]}, "height_over_the_clean_face's_outermost_heavy_atom_ang": 2.7, "binding_energy_eV": {"r²SCAN": 199.22, "RPBE": 199.26, "PBEsol": 199.27}, "shifts": [{"from": "free TaCl5's Cl bonded to Ta (the mean of 5 such atoms, at 205.97 eV in r²SCAN, which lie from 205.54 to 206.26)", "eV": {"r²SCAN": -1.83, "RPBE": -1.92, "PBEsol": -1.77}, "initial-state_part_in_r²SCAN_eV": 0.53, "final-state_part_in_r²SCAN_eV": -2.36}], "in_r²SCAN": {"bader_charge_without_and_with_the_hole_e": [-0.6, -0.06], "species'_gain_of_bader_electrons_with_the_hole": 0.69, "correction_for_the_hole's_images_already_included_eV": -0.01}}, {"line": "Cl 2p3/2", "atom": "Cl4", "which_is": "Cl in TaCl5, bonded to Ta", "atoms_like_it_with_itself": 1, "bond_lengths_ang": {"Ta": [2.33]}, "height_over_the_clean_face's_outermost_heavy_atom_ang": 4.4, "doubt": "The hole draws much of an electron from the slab, although it lies over 4 Å above the surface. That state may be weak in a spectrum, whose main line would then lie higher.", "binding_energy_eV": {"r²SCAN": 198.27, "RPBE": 198.34, "PBEsol": 198.35}, "shifts": [{"from": "free TaCl5's Cl bonded to Ta (the mean of 5 such atoms, at 205.97 eV in r²SCAN, which lie from 205.54 to 206.26)", "eV": {"r²SCAN": -2.78, "RPBE": -2.84, "PBEsol": -2.7}, "initial-state_part_in_r²SCAN_eV": -0.83, "final-state_part_in_r²SCAN_eV": -1.95}], "in_r²SCAN": {"bader_charge_without_and_with_the_hole_e": [-0.57, 0.01], "species'_gain_of_bader_electrons_with_the_hole": 0.86, "correction_for_the_hole's_images_already_included_eV": -0.07}}, {"line": "W 4f7/2", "atom": "W5", "which_is": "surface W bonded to 10 W, and to Cl and Ta of the species", "atoms_like_it_with_itself": 2, "bond_lengths_ang": {"W": "2.73 to 3.19", "species Cl": [2.57], "species Ta": [3.2]}, "height_over_the_clean_face's_outermost_heavy_atom_ang": 0.1, "binding_energy_eV": {"r²SCAN": 31.3, "RPBE": 31.3, "PBEsol": 31.31}, "shifts": [{"from": "the substrate's own line", "eV": {"r²SCAN": -0.09, "RPBE": -0.09, "PBEsol": -0.08}, "initial-state_part_in_r²SCAN_eV": 0.05, "final-state_part_in_r²SCAN_eV": -0.14}], "in_r²SCAN": {"bader_charge_without_and_with_the_hole_e": [0.17, -0.42], "correction_for_the_hole's_images_already_included_eV": 0.0}}, {"line": "W 4f7/2", "atom": "W6", "which_is": "surface W bonded to 10 W, and to Cl of the species", "atoms_like_it_with_itself": 4, "bond_lengths_ang": {"W": "2.70 to 3.20", "species Cl": [2.57]}, "height_over_the_clean_face's_outermost_heavy_atom_ang": 0.1, "binding_energy_eV": {"r²SCAN": 31.28, "RPBE": 31.29, "PBEsol": 31.3}, "shifts": [{"from": "the substrate's own line", "eV": {"r²SCAN": -0.12, "RPBE": -0.11, "PBEsol": -0.09}, "initial-state_part_in_r²SCAN_eV": 0.03, "final-state_part_in_r²SCAN_eV": -0.15}], "in_r²SCAN": {"bader_charge_without_and_with_the_hole_e": [0.14, -0.42], "correction_for_the_hole's_images_already_included_eV": 0.0}}, {"line": "W 4f7/2", "atom": "W7", "which_is": "surface W bonded to 10 W, and to Ta of the species", "atoms_like_it_with_itself": 1, "bond_lengths_ang": {"W": "2.64 to 3.19", "species Ta": [2.58]}, "height_over_the_clean_face's_outermost_heavy_atom_ang": -0.1, "binding_energy_eV": {"r²SCAN": 30.76, "RPBE": 30.8, "PBEsol": 30.82}, "shifts": [{"from": "the substrate's own line", "eV": {"r²SCAN": -0.63, "RPBE": -0.59, "PBEsol": -0.58}, "initial-state_part_in_r²SCAN_eV": -0.58, "final-state_part_in_r²SCAN_eV": -0.05}], "in_r²SCAN": {"bader_charge_without_and_with_the_hole_e": [-0.15, -0.77], "correction_for_the_hole's_images_already_included_eV": 0.0}}], "agreement_of_the_functionals": {"shifts_whose_sign_they_agree_on": 5, "shifts_whose_sign_they_disagree_on": 0, "other_shifts_within_0.1_eV_of_zero_in_one_or_more": 2, "their_mean_span": "0.13 eV, or 7% of the shifts' mean size"}, "clean_face's_top_atoms'_binding_energies_in_r²SCAN_eV": ["W bonded to 10 W, 0.0 Å deep: 31.16", "W bonded to 14 W, 2.2 Å deep: 31.40"], "structure": {"about": "In Å, with z along the outward normal. The atoms with lines are numbered, and the rest of the species and the slab's nearest atoms follow.", "cell_ang": [[10.951, 0.0, 0.0], [-3.65, 10.325, 0.0], [0.0, 0.0, 21.0]], "atoms": ["Ta1 0.00 0.00 0.00", "Cl2 0.01 -2.80 -0.22", "Cl3 -0.36 2.33 0.27", "Cl4 1.03 -0.73 1.96", "W5 -0.36 2.19 -2.30", "W6 1.48 -3.00 -2.32", "W7 0.57 -0.40 -2.49", "Cl 2.65 0.93 -0.22", "Cl -2.32 -0.43 0.27", "W -1.29 -3.00 -2.37", "W 2.40 2.21 -2.37", "W -2.19 -0.39 -2.30", "W 3.32 -0.39 -2.32", "W -0.38 -1.71 -4.58", "W 1.49 0.93 -4.58", "W 2.37 -5.55 -2.41", "W 4.18 -2.96 -2.39", "W 0.56 -4.26 -4.55", "W -3.09 2.18 -2.42", "W 2.39 -1.69 -4.57", "W 0.57 3.48 -4.56", "W -1.26 0.89 -4.57", "W 3.28 -4.25 -4.56", "W 1.47 4.77 -2.41", "W -2.16 3.47 -4.56", "W -0.35 -5.59 -2.42", "W -5.80 2.20 -2.42"]}, "run_times": ["the ground state of a slab in VASP, in PBEsol and then RPBE and then r²SCAN (70 atoms): 3,360 s on 16 vCPUs (AMD EPYC).", "a core hole of a slab in VASP, in PBEsol and then RPBE and then r²SCAN, 7 runs (70 atoms): 3,247 to 5,907 s each on 16 vCPUs (AMD EPYC, Intel Xeon)."]}